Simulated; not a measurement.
{"series": "Ti(N(CH3)2)Cl*, on the clean faces of conductors", "what_changes": "the face", "about": "These values are gathered from the members' own records, and the series may have further members that aren't given here. A pair of members is compared in the methods that have both. The methods disagree on it if two put it in opposite orders, each by more than any stated margin, and it's otherwise too close to tell if one is within that margin. Signs are counted likewise. A percentage is null where the mean size is within the margin. Agreement between methods doesn't show that they're right.", "quantities": [{"quantity": "the energy of Ti(solid) + 2 CH4(g) + NH3(g) + HCl(g) → Ti(N(CH3)2)Cl* + 3 H2(g), in eV", "methods_and_checks": ["Plane-wave PAW DFT. rev-vdW-DF2 made the structures and vibrations, from starts that learned potentials proposed, and r²SCAN+rVV10, optB88-vdW and RPBE are single points on those structures. optB88-vdW is close kin to rev-vdW-DF2, so their agreement shows little, and RPBE has no dispersion, so it binds large fragments too weakly. A star marks what is adsorbed. Each fragment is alone in its cell on a clean face, where a film that grows is crowded and rough. Energies are electronic, with no zero-point energy unless they say so. Against 9 binding energies of H, O and small molecules on Ru, Rh and Ir, derived from measurements, the mean absolute error was 0.33 eV (29% of the mean size) in rev-vdW-DF2, 0.49 (43%) in r²SCAN+rVV10, 0.33 (29%) in optB88-vdW and 0.29 (25%) in RPBE. In rev-vdW-DF2, all of them were too strong. RPBE's error is mostly that of NH₃ and two alkanes, which it binds too weakly or not at all. In rev-vdW-DF2, 7 differences between them of over 0.2 eV (0.61 on average) were 25% off, and 100% had the right sign. So rev-vdW-DF2 missed our pass mark (0.2 eV and 25%, with differences under 50% off and 85% right in sign). Trends between faces are barely tested. No measured case had a halogen, a precursor or a large ligand, or was on Mo or a compound. In all 26 whole reactions that were checked against tabulated enthalpies (of metal halides, carbonyls and RuO₄), all four methods put the way from the gaseous precursor to the film too far uphill, by a mean 1.6 to 1.9 eV a molecule (47% to 57% of the mean size). Their spread doesn't show this error, and how it's shared among the steps is unknown."], "members": [{"member": "Al₃Ti(110)", "note": "It has a moment in r²SCAN+rVV10 that differs from rev-vdW-DF2's by over 2 μB, so that energy may include the slab's own magnetism. It had the program's warning on its electronic state: unconfirmed state.", "rev-vdW-DF2": -1.22, "r²SCAN+rVV10": -1.34, "optB88-vdW": -1.39, "RPBE": 0.02}, {"member": "C49-TiSi₂(021)", "rev-vdW-DF2": -1.76, "r²SCAN+rVV10": -1.82, "optB88-vdW": -1.87, "RPBE": -0.27}, {"member": "C54-TiSi₂(111)", "rev-vdW-DF2": -1.39, "r²SCAN+rVV10": -1.35, "optB88-vdW": -1.56, "RPBE": -0.13}, {"member": "C54-TiSi₂(131)", "rev-vdW-DF2": -2.75, "r²SCAN+rVV10": -2.81, "optB88-vdW": -2.94, "RPBE": -1.27}, {"member": "TiN(100)", "rev-vdW-DF2": -1.07, "r²SCAN+rVV10": -1.18, "optB88-vdW": -1.37, "RPBE": 0.67}, {"member": "Ti₅Si₃(0001)", "note": "It has no spin in r²SCAN+rVV10, which would make the slab a stronger magnet. Its energy includes rev-vdW-DF2's change with spin less the clean slab's, of -0.04 eV. It had the program's warning on its electronic state: unconfirmed state.", "rev-vdW-DF2": -2.2, "r²SCAN+rVV10": -2.18, "optB88-vdW": -2.3, "RPBE": -0.64}, {"member": "γ-TiAl(110)", "note": "It has a moment, but r²SCAN+rVV10 would make the whole slab a magnet. So that method ran without spin, and its energy includes rev-vdW-DF2's change with spin, of -0.02 eV. It has a moment in RPBE that differs from rev-vdW-DF2's by over 2 μB, so that energy may include the slab's own magnetism.", "rev-vdW-DF2": -1.39, "r²SCAN+rVV10": -1.38, "optB88-vdW": -1.58, "RPBE": -0.23}], "agreement": {"margin": 0.05, "all methods but RPBE": {"on_each_member's_sign": {"agree": 7, "disagree": 0}, "on_each_pair's_order": {"agree": 17, "disagree": 0, "too_close_to_tell": 4}}, "all methods": {"on_each_member's_sign": {"agree": 5, "disagree": 1, "too_close_to_tell": 1}, "on_each_pair's_order": {"agree": 16, "disagree": 0, "too_close_to_tell": 5}}, "r²SCAN+rVV10 against rev-vdW-DF2": {"on_each_member's_sign": {"agree": 7, "disagree": 0}, "on_each_pair's_order": {"agree": 18, "disagree": 0, "too_close_to_tell": 3}, "mean_difference": -0.04, "mean_absolute_difference_as_percent_of_the_mean_size": 3.6, "mean_absolute_difference_in_changes_between_members_as_percent_of_their_mean_size": 11.0}, "optB88-vdW against rev-vdW-DF2": {"on_each_member's_sign": {"agree": 7, "disagree": 0}, "on_each_pair's_order": {"agree": 19, "disagree": 0, "too_close_to_tell": 2}, "mean_difference": -0.176, "mean_absolute_difference_as_percent_of_the_mean_size": 10.4, "mean_absolute_difference_in_changes_between_members_as_percent_of_their_mean_size": 10.6}, "RPBE against rev-vdW-DF2": {"on_each_member's_sign": {"agree": 5, "disagree": 1, "too_close_to_tell": 1}, "on_each_pair's_order": {"agree": 19, "disagree": 0, "too_close_to_tell": 2}, "mean_difference": 1.42, "mean_absolute_difference_as_percent_of_the_mean_size": 84.3, "mean_absolute_difference_in_changes_between_members_as_percent_of_their_mean_size": 35.4}}}]}